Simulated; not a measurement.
{"material": "amorphous Al₇₁Ge₂₁Si₈ oxide", "family": "silicate glasses and oxynitrides", "design": {"base": "Al", "second": "Si", "second_percent": 8, "third": "Ge", "third_percent": 21, "fourth": null, "fourth_percent": 0, "nitrogen": 0}, "nominal_atomic_percent": {"Al": 26.84, "Ge": 7.94, "O": 62.19, "Si": 3.02}, "method": "The learned potential PET-MAD-S 1.6 cooled 6 melts of about 100 atoms (starting temperature 3200 to 3900 K) at 70 to 85 K/ps, with its pressure corrected to DFT's, to 45% of their starting temperature, and then to 300 K in a few ps. r²SCAN+rVV10 then relaxed each glass's atoms and volume at 0 K. Springs kept the hot anions from pairing. So fast a quench leaves more disorder than a real glass has, and the composition may really crystallise or unmix. VASP then calculated the cells in r²SCAN+rVV10 at one k-point, without spin. A cell counts as relaxed if no force is over 0.15 eV/Å. A learned potential proposes how the ions follow a strain or a field, and directions in which it slides are pinned. That can leave one cell's modulus a fifth too high. The moduli are Voigt's averages, an upper bound. Neighbours are counted within 1.32 times the cation's usual distance to its three nearest anions, and their means are over the cations. The mean bond length averages each kind of bond's median. The formation energy is from the elements' crystals and molecules, whose runs had their own cutoff and k-meshes, with no correction. The electrons' responses are plain r²SCAN's. The spectrum is of independent electrons on a finer mesh, with the empty bands raised by HSE06's shift. Tauc's line is fitted where α is 30,000 to 200,000 per cm, and no gap is given where it ends well below the cells' lowest transitions. The index is at 633 nm, from ε∞ in a finite field, with that spectrum's dispersion.", "check_against_measurements": {"summary": "Against measurements on dense films and bulk glasses of oxides and oxynitrides, this method's mean error, and its root-mean-square error in a change, were: density 1% low and 5% (45 cases); Young's modulus 18% low and 21% (29 cases); index 1% high and 3% (34 cases); dielectric constant κ 3% low and 37% (76 cases); Tauc gap 13% low and 23% (31 cases, and 1 with no value). Over amorphous materials of all sorts, they were 1% high and 2% for 50 bond lengths, and 1% high and 13% for 53 coordination numbers. No formation energy or thermal conductivity was compared.", "properties": {"density": {"bar": "met", "least_change_taken_as_resolved": "12%"}, "Young's modulus": {"bar": "missed, with an error in a change of 21% (23% among films), against a bar of 11% and 64% for predicting no change", "least_change_taken_as_resolved": "26%"}, "refractive index": {"bar": "missed, with an error in a change of 4.1% among films, against a bar of 3.5% and 19% for predicting no change", "least_change_taken_as_resolved": "7%"}, "dielectric constant κ": {"bar": "missed, with an error in a change of 37% (45% among films), against a bar of 15% and 90% for predicting no change", "least_change_taken_as_resolved": "45%"}, "Tauc gap": {"bar": "missed, with an error in a change of 23%, against a bar of 9% and 39% for predicting no change", "least_change_taken_as_resolved": "26%"}, "mean bond length": {"bar": "missed, with an error in a change of 2.7% among films, against a bar of 2% and 22% for predicting no change", "least_change_taken_as_resolved": "4%"}, "mean coordination number": {"bar": "missed, with an error in a change of 13% (15% among films), against a bar of 10% and 69% for predicting no change", "least_change_taken_as_resolved": "17%"}}}, "density_g_per_cm3": {"mean": 3.542, "standard_error": 0.041, "cells": 6}, "youngs_modulus_gpa": {"mean": 137.664, "standard_error": 9.801, "cells": 6}, "refractive_index": {"mean": 1.691, "standard_error": 0.007, "cells": 4}, "static_dielectric_constant": {"mean": 8.334, "standard_error": 0.4, "cells": 4}, "tauc_gap_ev": {"mean": 4.899, "standard_error": 0.101, "cells": 4}, "mean_coordination": {"mean": 4.632, "standard_error": 0.06, "cells": 6}, "mean_bond_length_angstrom": {"mean": 1.803, "standard_error": 0.007, "cells": 6}, "formation_energy_ev_per_atom": {"mean": -2.832, "standard_error": 0.008, "cells": 6}, "reuss_lower_bound_on_youngs_modulus_gpa": 122.589, "neighbours": {"Al": {"O": {"number": 4.71, "median_distance_angstrom": 1.82}}, "Ge": {"O": {"number": 4.583, "median_distance_angstrom": 1.802}}, "O": {"Al": {"number": 2.035, "median_distance_angstrom": 1.82}, "Ge": {"number": 0.587, "median_distance_angstrom": 1.802}, "Si": {"number": 0.195, "median_distance_angstrom": 1.632}}, "Si": {"O": {"number": 4.056, "median_distance_angstrom": 1.632}}}, "spectrum": {"note": "Near and below the gap it includes the defect states that so fast a quench leaves.", "photon_energy_ev": [3.9, 4.4, 4.9, 5.4, 5.9, 6.4, 6.9, 7.4, 7.9], "epsilon_2": [0.0, 0.0, 0.004, 0.047, 0.192, 0.322, 0.526, 0.788, 0.92]}, "notes_on_the_results": {"remarks": ["HSE06's highest filled and lowest empty levels at Γ, which may be a defect's, lie 4.85, 5.20, 4.96, 5.01 eV apart in the cells. It puts the six levels on each side of the gap 1.30 eV further apart, on average, than r²SCAN does.", "Tauc's line is fitted to the cells' mean r²SCAN spectrum of independent electrons, raised by that much, where α is 30,000 to 200,000 cm⁻¹. α first reaches 10,000 cm⁻¹ at 5.65 eV and 100,000 cm⁻¹ at 6.95 eV.", "The cells' own indices are 1.692, 1.703, 1.698, 1.673, and those cells' mean density is 3.503 g/cm³."]}, "run_times": ["melt and quench on the learned potential PET-MAD-S 1.6 (with VASP's single points, to correct its pressure), 6 runs (98 to 103 atoms): 5,734 to 7,429 s each on 4 vCPUs (AMD EPYC, Intel Xeon).", "r²SCAN+rVV10 relaxation in VASP, 6 runs (98 to 103 atoms): 320 to 557 s each on 16 vCPUs (AMD EPYC, Intel Xeon).", "r²SCAN response to a field in VASP, 4 runs (98 to 103 atoms): 1,063 to 1,901 s each on 16 vCPUs (AMD EPYC).", "r²SCAN+rVV10 force constants in VASP, 4 runs (98 to 103 atoms): 776 to 1,186 s each on 16 vCPUs (AMD EPYC, Intel Xeon).", "r²SCAN+rVV10 elastic constants in VASP, 6 runs (98 to 103 atoms): 1,210 to 2,593 s each on 16 vCPUs (AMD EPYC, Intel Xeon).", "HSE06 levels in VASP, 4 runs (98 to 103 atoms): 159 to 226 s each on 16 vCPUs (AMD EPYC).", "r²SCAN optical spectrum in VASP, 4 runs (98 to 103 atoms): 566 to 707 s each on 16 vCPUs (AMD EPYC, Intel Xeon)."]}